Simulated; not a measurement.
{"formula": "La6RuRh2Ir", "space_group": "R3", "property": "plasma frequency and Fermi velocity", "method": {"name": "r²SCAN", "program": "The DFT code and BoltzTraP2 26.3.1", "known_error": "In our tests on 28 metals, its plasma frequencies missed the measured ones by 13% in the median and were mostly too high, most of all in the magnets Fe and FeSn, at 1.7 and 2.6 times the measured."}, "notes": ["BoltzTraP2 interpolated the bands from 371 irreducible k-points. The sums over the Fermi surface are at 300 K, without spin–orbit coupling. The plasma frequency is Drude's, unscreened. All electrons are taken to have one mean free path λ, which isn't calculated. Correlations that make electrons heavier are left out."], "structure": {"cell": {"a": 7.193, "c": 19.648}, "sites": [["La", "9b", 0.0039, 0.669, 0], ["La", "9b", 0.0037, 0.3384, 0.1657], ["Ru", "3a", 0, 0, 0.4118], ["Rh", "3a", 0, 0, 0.2512], ["Rh", "3a", 0, 0, 0.7526], ["Ir", "3a", 0, 0, 0.9142]], "relaxed_in": "r²SCAN", "starting_structure": "a calculated one from the Alexandria database"}, "values": {"plasma_frequency_eV": 2.63, "rms_fermi_velocity_1e5_m_per_s": 4.01, "resistivity_times_mean_free_path_1e-16_ohm_m2": 29.8, "lowest_plasma_frequency_eV": 2.49, "highest_plasma_frequency_eV": 2.89, "resistivity_times_mean_free_path_along_best_axis_1e-16_ohm_m2": 25.8, "resistivity_times_mean_free_path_along_worst_axis_1e-16_ohm_m2": 32.3}, "ground_state": {"method": "r²SCAN", "program": "dft", "energy_above_hull_meV_per_atom": 41, "magnetic_order": "none"}, "notes_on_the_results": {"notes": ["The plasma frequency is 2.49 eV in the ab plane and 2.89 along c, with a root mean square of 2.63. On their own k-mesh, these sums have 0.48 states per eV and atom at the Fermi level.", "The resistivity times λ is 32.3 × 10⁻¹⁶ Ω m² in the ab plane and 25.8 along c, with a harmonic mean of 29.8."]}, "run_times": {"this_property": ["r²SCAN single point with band energies, 5 runs (10 atoms, 196 k-points): from 17 s (bands at 56 k-points) to 64 s (bands at 320 k-points) on 16 vCPUs (AMD EPYC), summing to 3.6 min.", "BoltzTraP2, band interpolation and Boltzmann transport, 3 runs (10 atoms, 6 bands): from 2 s (56 irreducible k-points) to 4 s (371 irreducible k-points) on 4 vCPUs (AMD EPYC), summing to 8 s.", "Together these used 58 vCPU-minutes."]}}